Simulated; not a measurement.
{"formula": "AgBiCu2F8", "space_group": "I422", "property": "piezoelectric response", "method": {"name": "r²SCAN, from the Berry phases and stresses of strained cells, the Born charges and the vibrations at Γ, at 0 K, with those charges from Berry phases, and with the electronic permittivity in HSE06, in its magnetic order", "program": "dft", "known_error": "In our tests of r²SCAN on three crystals like wurtzite, d₃₃ was 2 to 20% from the measured one, and a soft crystal's coefficients, or those whose electrons' and atoms' parts largely cancel, can be much further off; none of those tests was on a magnet."}, "notes": ["Perturbation theory here doesn't take r²SCAN with spin, so the electronic permittivity, on which k² and g rest in part, is HSE06's. In our tests HSE06's electronic permittivity was 5% below the measured one in MnO, and 7 to 25% below PBEsol+U's in four oxides.", "The coefficients are the independent ones of one domain, in Voigt's notation, with x along a and y in the plane of a and b. e is for a held strain, and d for a free crystal. Both change sign in the inverted crystal.", "The values leave out spin–orbit coupling.", "The remaining notes are on the crystal's structure and ground state.", "With spin–orbit coupling a gap in r²SCAN is usually too narrow, so it needn't be nearer the real one than the gap without.", "r²SCAN can choose the wrong magnetic order, or give one to a crystal that really has none."], "caution": "Some of these results are doubtful; see the notes after them.", "structure": {"cell": {"a": 5.546, "c": 10.474}, "sites": [["Ag", "2a", 0, 0, 0], ["Bi", "2b", 0, 0, 0.5], ["Cu", "4d", 0, 0.5, 0.25], ["F", "16k", 0.1623, 0.3146, 0.625]], "relaxed_in": "r²SCAN", "starting_structure": "a calculated one, made by putting other elements into a structure from the Materials Project or the Crystallography Open Database and relaxing it with the learned potential PET-OMat"}, "values": {"largest_longitudinal_e_C_per_m2": 0.0, "largest_longitudinal_d_pC_per_N": 0.0, "largest_shear_d_pC_per_N": null, "size_of_hydrostatic_d_pC_per_N": 0.0, "largest_longitudinal_g_mV_m_per_N": 0.0, "largest_thickness_coupling_k2_percent": 0.0, "largest_shear_thickness_coupling_k2_percent": null, "largest_clamped_film_e31f_C_per_m2": 0.51, "largest_harvesting_figure_GPa": null, "e_C_per_m2": {"e14": -0.5}, "d_pC_per_N": null, "elastic_constants_GPa": {"C11": 99.9, "C12": 56.9, "C13": 68.6, "C33": 150, "C44": 14.6, "C66": 28.1}}, "ground_state": {"method": "r²SCAN", "program": "dft", "energy_above_hull_meV_per_atom": 1, "magnetic_order": "antiferromagnetic"}, "notes_on_the_results": {"notes": ["Strain coefficient, for a free crystal, as calculated but too unsure to count: d₁₄ = −34.5 pC/N.", "Its symmetry allows a shear response alone, and no longitudinal one. Of e₁₄, +0.08 comes from the electrons with the atoms held, and −0.58 from the atoms' shifts, to which the vibration at 56 cm⁻¹ (87% F, by kinetic energy) gives −0.47.", "A plate's most nearly longitudinal thickness vibration has a coupling k² of under 0.1%, however the plate is cut. A shear thickness vibration's k² is too unsure to count as a result, since a small error in the forces would change it by more than a quarter.", "In a film that its substrate holds in the plane, the transverse coefficient e₃₁,f, which is the charge on its faces for a stretch in the plane, is up to 0.51 C/m² in size, with the film's normal along (x, y, z) = (0.39, 0.91, 0.11). With that normal, e₃₁,f is +0.51 C/m² for a stretch along (x, y, z) = (0.62, −0.35, 0.70), against −0.49 for one across that. Of the +0.51, −0.09 comes from the electrons with the atoms held, and +0.60 from the atoms' shifts, to which the vibration at 56 cm⁻¹ (87% F, by kinetic energy) gives +0.47. Its square over the permittivity is too unsure to count as a result, since a small error in the forces would change that by more than a quarter.", "The strain coefficients d are too unsure to count one by one, since together they would change by more than a quarter with C₁₁, C₂₂, … C₆₆ each 1 GPa stiffer and the vibrations stiffer by their likely error. Most of that change comes from the vibrations, the lowest of which is at 56 cm⁻¹. So stiffened, the largest shear coefficient would be 21.2 pC/N. The crystal isn't polar, so an equal pressure on all sides gives no polarisation.", "Those oversensitive figures came out as follows: the shear k² 4.0%, e₃₁,f²/ε 2.6 GPa and the largest shear coefficient 34.5 pC/N.", "For comparison, the crystal was relaxed again and calculated wholly in PBEsol, with a U of 7 eV on Cu. Its volume there is 0.4% smaller. Its gap on the k-mesh is then 1.45 eV. That gives a largest longitudinal e of 0.00 C/m² and d of 0.0 pC/N. That relaxation, and any run in PBEsol with phonons or Berry phases, count in this record's times, but not in its values.", "The remaining notes are on the crystal's structure and ground state.", "Without a U, the gap in r²SCAN of a compound with moments on an open d shell can be several times too narrow."]}, "run_times": {"this_property": ["r²SCAN finite-difference Γ-point phonons with their ground state (24 atoms, 75 k-points, spin-polarised): 9.5 min on 16 vCPUs (Intel Xeon).", "r²SCAN single point with Berry-phase polarisation, 18 runs (24 atoms, spin-polarised): from 11 s to 96 s (both of those: 108 k-points) on 16 vCPUs, summing to 15 min.", "HSE06 single point (24 atoms, 16 k-points, spin-polarised): 33 s on 16 vCPUs (Intel Xeon).", "HSE06 DFPT permittivity and Born charges with their ground state (24 atoms, 16 k-points, further k-points of its own for the field's response, spin-polarised): 7.3 min on 32 vCPUs (Intel Xeon).", "PBEsol+U single point, 4 runs (24 atoms, spin-polarised): from 12 s (16 k-points, light settings) to 25 s (36 k-points) on 4 vCPUs (AMD EPYC), summing to 71 s.", "PBEsol+U search for the lowest filling of the orbitals, 2 runs (24 atoms, 8 k-points, spin-polarised, light settings): 8 to 25 s each on 4 vCPUs (AMD EPYC).", "PBEsol+U relaxation, 2 runs (24 atoms, spin-polarised): 19 s (36 k-points, 7 steps) and 25 s (128 k-points, 2 steps) on 16 vCPUs (AMD EPYC).", "PBEsol+U single point with band energies, 2 runs (24 atoms, 128 k-points, spin-polarised): 18 s (bands at 43 k-points) and 36 s (bands at 34 k-points) on 16 vCPUs (AMD EPYC).", "PBEsol+U DFPT Γ-point phonons, permittivity and Born charges with their ground state (24 atoms, 64 k-points, further k-points of its own for the field's response, spin-polarised): 2.5 min on 16 vCPUs (Intel Xeon).", "PBEsol+U single point with Berry-phase polarisation (24 atoms, 144 k-points, spin-polarised): 3.8 min on 4 vCPUs (Intel Xeon).", "PBEsol+U single point with Berry-phase polarisation, 4 runs (24 atoms, 144 k-points, spin-polarised): 23 to 95 s each on 16 vCPUs (Intel Xeon), summing to 3.5 min.", "Together these used 13 vCPU-hours."]}}